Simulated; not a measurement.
{"defect": "interstitial O", "place": "0.4 Å into the orthorhombic Hf₀.₅Zr₀.₅O₂ from interface 1, orthorhombic Hf₀.₅Zr₀.₅O₂(100) under amorphous SiO₂", "stack": "orthorhombic Hf₀.₅Zr₀.₅O₂(100) on amorphous SiO₂", "series": ["interstitial O in a stack of orthorhombic Hf₀.₅Zr₀.₅O₂(100) on amorphous SiO₂, by its depth at interface 1, orthorhombic Hf₀.₅Zr₀.₅O₂(100) under amorphous SiO₂", "interstitial O beside site 233 in a stack of orthorhombic Hf₀.₅Zr₀.₅O₂(100) on amorphous SiO₂, and in stacks of the same bonding, by the share of Zr among Hf and Zr"], "model": "The clean cell has 261 atoms and is 11.3 × 11.3 Å in the plane. It repeats 13 Å of orthorhombic Hf₀.₅Zr₀.₅O₂ and 13 Å of amorphous SiO₂, with no vacuum. The periodic stack has 13 Å of orthorhombic Hf₀.₅Zr₀.₅O₂(100), at its own lattice, and 13 Å of amorphous SiO₂, with two abrupt interfaces and no hydrogen. The crystal's longest axis is normal to the interfaces, so it is polarised along them, and not across them. The glass was melted and quenched between the crystal's faces, with springs to keep the crystal whole, on the learned potential NEP89, and then annealed on the learned potential PET-MAD, while a restraint kept the layers from polarising along the normal. This one was chosen from 8 that r²SCAN relaxed, by their energies, gaps, built-in fields and odd coordinations. It was made with Hf, of which Zr then replaced half, in an ordered pattern. r²SCAN aged it by keeping whichever of 252 local disturbances lowered it, and relaxed its atoms and its period. It is one model of many possible local structures.", "method": "Plane-wave PAW DFT in our DFT code, with waves that fade out about a cutoff of 510 eV and end at 561, the one k-point (¼, ¼, ¼) and 0.01 eV of Gaussian smearing. The meta-GGA r²SCAN and the screened hybrid HSE06 each relaxed all the atoms, at a fixed lattice. The learned potential PET-MAD, which knows no charge, relaxed 120 starts near this site and proposed 32 forms. Rough neutral single points, and then the relaxed states' orbitals, suggested which charges could be stable with the Fermi level between about -0.6 and 6.9 eV on HSE06's scale below. No charge past ±4 was tried, nor past ±2 in a cell that differs from the clean one only by an O atom or an added H. r²SCAN relaxed the likeliest forms, and some that were built by rule, with the charge +2, +1, 0, −1 or −2. In each charge that it held, it also relaxed any new form among the lowest two that another learned potential found from those forms and 32 or more distortions. That search had two rounds, whose starts and forms are counted together, repeats included. The second had more and other distortions, and handed up to twice as many forms to r²SCAN. HSE06 relaxed the lowest of them and further starts, with the charge +2, +1, 0, −1 or −2. Each charge's lowest state was then solved again, in every functional, with a free spin and a search for lower electronic states. A charge counts only if it stays at the defect. Its periodic images are removed by this study's own solution of Komsa and Pasquarello's model, with a Gaussian charge and a fitted dipole between layers of calculated permittivity, lined up at the far atoms. As a check, HSE06 relaxed each state again in a cell of twice the area, without that search. A layer's band edges are calculated apart, in the same functional on a k-mesh, and lined up by the potential at its inner atoms. They are the bulk material's, and lack a thin layer's confinement, though a monolayer's are those of the lone sheet. A crystal's have r²SCAN's shift from spin–orbit coupling, which nothing else has, and a glass's lie in the tails of its bands. No energy has vibrations or temperature.", "known_errors": "Against 10 measured levels of dangling bonds at Si and SiC under SiO₂, HSE06 was 0.58 eV off on average (28% of the gap). That failed our check, as it did no better between like cases than predicting no change. On Si its +1/0 levels were on average 0.31 eV too low (28%), and its 0/−1 levels 0.13 eV too high (12%). On SiC those of a C adatom over a second-layer C, which may not be the measured centre, were 2.01 eV too high (62%). Against 46 measured levels of main-group defects in bulk crystals, placed in the middle of such stacks' channels, HSE06 gave a value for 43, and was 0.13 eV off on average (7% of the gap). That missed our marks, but beat predicting no change between like cases. Against 24 measured levels of transition metals placed likewise, HSE06 was 0.18 eV off on average (13% of the gap). That passed our check. Against 9 measured levels in insulators, which are less surely assigned, HSE06 gave a value for 7, and was 0.54 eV off on average (8% of the insulator's calculated gap), mostly too low. That missed our marks, but beat predicting no change between like cases. Against 36 measured valence offsets at insulators, HSE06 was 0.73 eV off on average (36% of their size), mostly too low. That missed our marks, but beat predicting no change between like cases. HSE06's isotropic hyperfine couplings were a median of 22% from 9 measured ones. That missed our marks, but beat predicting no change between like cases. A 4×4 k-mesh moved r²SCAN's formation energies of seven defects by up to 0.03 eV (about 1%) in a stack on Si that is 12 Å wide, and a Si vacancy's by 0.18 eV (about 5%) in one of 11 Å. The search for forms had one round unless the method says two, and it can miss a lower one, above all in a glass. After one round, a harder search put some charge over 0.1 eV lower in r²SCAN in 18 of 70 random defects, by 0.55 eV on average (19% of those formation energies) and up to 1.3. After two, a third round did so in 8 of 50 others, by 0.47 eV on average (23% of those formation energies) and up to 1.0. A state with fewer than two unpaired electrons had our DFT code's light search for lower electronic states, and its standard one lowered none of 180 such states. In 139 defects, VASP's r²SCAN levels on the same structures differed by 0.02 eV on average (0.8% of the first layer's HSE06 gap).", "notes": ["In HSE06's charge 0, −1 and −2 the added atom has pushed one of the stack's own over 2 Å away. The place given is the added atom's, and the trap may lie several Å from it.", "In charge +1 it lies 1.6 Å into the amorphous SiO₂ from interface 1, orthorhombic Hf₀.₅Zr₀.₅O₂(100) under amorphous SiO₂."], "conventions": "Edges, levels and orbitals count from each functional's own valence edge of orthorhombic Hf₀.₅Zr₀.₅O₂, where that layer comes nearest to the defect. A formation energy has the Fermi level there, and exchanges atoms with O₂ molecules. Atoms keep their numbers in the clean stack. The near atoms' places count from the defect's centre, with z across the layers. Each is at its periodic image nearest that, so a bond may cross the cell's edge. An IAO charge is an atom's charge in our DFT code's intrinsic atomic orbitals. A distortion includes any shift of whole layers against each other, which so small a cell can exaggerate.", "band_edges_eV": {"HSE06": {"orthorhombic Hf₀.₅Zr₀.₅O₂": {"valence": 0.0, "conduction": 5.57}, "amorphous SiO₂": {"valence": -0.57, "conduction": 6.9}}, "HISS": {"orthorhombic Hf₀.₅Zr₀.₅O₂": {"valence": 0.0, "conduction": 6.44}, "amorphous SiO₂": {"valence": -0.62, "conduction": 7.93}}, "TASK": {"orthorhombic Hf₀.₅Zr₀.₅O₂": {"valence": 0.0, "conduction": 5.2}, "amorphous SiO₂": {"valence": -0.56, "conduction": 7.93}}, "r²SCAN": {"orthorhombic Hf₀.₅Zr₀.₅O₂": {"valence": 0.0, "conduction": 4.45}, "amorphous SiO₂": {"valence": -0.48, "conduction": 5.88}}, "G₀W₀ from HSE06, in the bulk crystal, on HSE06's scale, with no like correction to the defect's levels": {"known_error": "G₀W₀'s edges aren't shown to be better than the hybrids'. It has no vertex terms or vibrations, its gap of Si is 1.41 eV, or 26% over the 1.12 measured at room temperature, and a start from r²SCAN made seven crystals' gaps 6 to 15% narrower.", "orthorhombic Hf₀.₅Zr₀.₅O₂": {"valence": -0.77, "conduction": 5.62}}}, "lowest held charges as the Fermi level rises through the gap of orthorhombic Hf₀.₅Zr₀.₅O₂": {"HSE06": ["+2", "+1", "0", "−2"], "HISS": ["+2", "+1", "0", "−2"], "TASK": ["+2", "+1", "0", "−2"], "r²SCAN": ["+2", "0", "−2"]}, "charge_transition_levels": [{"charges": "+2/+1", "eV": {"HSE06": 1.34, "HISS": 1.81, "TASK": 0.13, "r²SCAN": 0.55}, "against orthorhombic Hf₀.₅Zr₀.₅O₂": {"in the gap": ["HSE06", "HISS", "TASK", "r²SCAN"]}, "in_HSE06": {"both_charges_can_be_the_lowest": true, "mass_weighted_distortion_angstrom_root_u": 9.6, "note": "The two charges differ in their bonds, so the distortion and any relaxation energy include that rebonding, which may have a barrier.", "from the edges of orthorhombic Hf₀.₅Zr₀.₅O₂, eV": {"over_valence": 1.34, "under_conduction": 4.22}, "from the edges of amorphous SiO₂, eV": {"over_valence": 1.91, "under_conduction": 5.56}, "at the fixed atoms of charge +2": {"vertical_level_eV": 5.51, "relaxation_energy_eV": 4.17}, "eV in a cell of twice the area": 1.38}}, {"charges": "+2/0", "eV": {"HSE06": 1.37, "HISS": 1.9, "TASK": 0.46, "r²SCAN": 0.5}, "against orthorhombic Hf₀.₅Zr₀.₅O₂": {"in the gap": ["HSE06", "HISS", "TASK", "r²SCAN"]}}, {"charges": "+1/0", "eV": {"HSE06": 1.4, "HISS": 1.98, "TASK": 0.79, "r²SCAN": 0.45}, "against orthorhombic Hf₀.₅Zr₀.₅O₂": {"in the gap": ["HSE06", "HISS", "TASK", "r²SCAN"]}, "in_HSE06": {"both_charges_can_be_the_lowest": true, "mass_weighted_distortion_angstrom_root_u": 23.9, "note": "The two charges differ in their bonds, so the distortion and any relaxation energy include that rebonding, which may have a barrier.", "from the edges of orthorhombic Hf₀.₅Zr₀.₅O₂, eV": {"over_valence": 1.4, "under_conduction": 4.17}, "from the edges of amorphous SiO₂, eV": {"over_valence": 1.97, "under_conduction": 5.5}, "at the fixed atoms of charge +1": {"vertical_level_eV": 5.0, "relaxation_energy_eV": 3.6}, "eV in a cell of twice the area": 1.41}}, {"charges": "0/−1", "eV": {"HSE06": 2.57, "HISS": 3.14, "TASK": 1.68, "r²SCAN": 1.66}, "against orthorhombic Hf₀.₅Zr₀.₅O₂": {"in the gap": ["HSE06", "HISS", "TASK", "r²SCAN"]}, "in_HSE06": {"both_charges_can_be_the_lowest": false, "mass_weighted_distortion_angstrom_root_u": 7.9, "note": "The two charges differ in their bonds, so the distortion and any relaxation energy include that rebonding, which may have a barrier.", "from the edges of orthorhombic Hf₀.₅Zr₀.₅O₂, eV": {"over_valence": 2.57, "under_conduction": 3.0}, "from the edges of amorphous SiO₂, eV": {"over_valence": 3.14, "under_conduction": 4.34}, "eV in a cell of twice the area": 2.59}}, {"charges": "0/−2", "eV": {"HSE06": 2.06, "HISS": 2.66, "TASK": 1.14, "r²SCAN": 1.25}, "against orthorhombic Hf₀.₅Zr₀.₅O₂": {"in the gap": ["HSE06", "HISS", "TASK", "r²SCAN"]}, "in_HSE06": {"both_charges_can_be_the_lowest": true, "mass_weighted_distortion_angstrom_root_u": 10.4, "note": "The two charges differ in their bonds, so the distortion and any relaxation energy include that rebonding, which may have a barrier.", "from the edges of orthorhombic Hf₀.₅Zr₀.₅O₂, eV": {"over_valence": 2.06, "under_conduction": 3.51}, "from the edges of amorphous SiO₂, eV": {"over_valence": 2.63, "under_conduction": 4.84}, "eV in a cell of twice the area": 2.05}}, {"charges": "−1/−2", "eV": {"HSE06": 1.55, "HISS": 2.18, "TASK": 0.6, "r²SCAN": 0.84}, "against orthorhombic Hf₀.₅Zr₀.₅O₂": {"in the gap": ["HSE06", "HISS", "TASK", "r²SCAN"]}, "in_HSE06": {"both_charges_can_be_the_lowest": false, "mass_weighted_distortion_angstrom_root_u": 6.5, "note": "The two charges differ in their bonds, so the distortion and any relaxation energy include that rebonding, which may have a barrier.", "from the edges of orthorhombic Hf₀.₅Zr₀.₅O₂, eV": {"over_valence": 1.55, "under_conduction": 4.01}, "from the edges of amorphous SiO₂, eV": {"over_valence": 2.12, "under_conduction": 5.35}, "at the fixed atoms of charge −1": {"vertical_level_eV": 3.92, "relaxation_energy_eV": 2.37}, "eV in a cell of twice the area": 1.52}}], "U = E(q+1) + E(q−1) − 2E(q), in eV, by q": {"+1": {"HSE06": 0.06, "HISS": 0.17, "TASK": 0.67, "r²SCAN": -0.1}, "0": {"HSE06": 1.17, "HISS": 1.16, "TASK": 0.89, "r²SCAN": 1.21}, "−1": {"HSE06": -1.01, "HISS": -0.96, "TASK": -1.08, "r²SCAN": -0.82}}, "charge_states": [{"charge": "+2", "formation_energy_eV": {"HSE06": -1.56, "HISS": -2.62, "r²SCAN": -0.03}, "in_HSE06": {"net_spin_moment_mu_B": 0, "atoms": [{"atom": "O262", "bonds_angstrom": {"O229": 1.391, "O137": 1.45, "Hf49": 2.235}, "bond_angles_degrees": [67.7, 108.3, 111.4], "iao_charge": 0.03}, {"atom": "Hf49", "bonds_angstrom": {"O126": 2.029, "O115": 2.048, "O132": 2.058, "O106": 2.127, "O137": 2.153, "O262": 2.235, "O205": 2.546, "O250": 2.708}, "iao_charge": 1.59, "iao_charge_in_the_clean_stack": 1.63}, {"atom": "O229", "bonds_angstrom": {"O262": 1.391, "Si176": 1.697}, "bond_angles_degrees": [109.6], "iao_charge": -0.43, "iao_charge_in_the_clean_stack": -0.85}], "new_bonds_angstrom": {"Hf49–O106": 2.13, "Hf49–O262": 2.24, "O137–O262": 1.45, "O229–O262": 1.39}, "broken_bonds_angstrom": {"Hf49–O229": 2.98}, "largest_move_of_a_host_atom_angstrom": {"within 5 Å": 0.64, "beyond": 0.33}, "included_correction_for_periodic_images_eV": 0.19, "near_atoms_angstrom": {"O233": [0.04, 0.0, -0.01], "Si169": [0.03, 1.38, 0.81], "Hf46": [-1.57, -0.99, -0.95], "Zr44": [1.93, 0.16, -1.13], "O242": [1.64, 1.8, 0.65], "O103": [0.38, -0.21, -2.5], "O254": [-0.5, 1.15, 2.26], "O214": [-0.71, 2.5, -0.07], "O225": [-0.73, -2.49, 0.34], "O121": [-2.4, 0.78, -1.47], "O119": [1.36, 2.09, -1.98], "O126": [2.04, -1.85, -1.63], "O250": [3.24, -0.56, 0.3], "O117": [-0.89, -2.39, -2.24], "O262": [1.8, -2.81, 0.79], "Si162": [-0.5, 0.28, 3.62], "O235": [0.07, -1.23, 3.46], "O229": [2.35, -3.04, 2.05], "O137": [1.66, -4.04, 0.04], "Hf49": [3.41, -3.05, -0.74], "Si176": [1.33, -4.06, 2.93], "O132": [4.91, -2.4, 0.51], "O106": [4.73, -2.35, -2.24], "O115": [3.56, -4.61, -2.06], "O205": [4.33, -5.04, 0.56]}}, "change of HSE06's formation energy in a cell of twice the area, eV": -0.07, "higher_forms_without_the_electronic_search": {"r²SCAN": [{"eV_higher": 0.42, "net_spin_moment_mu_B": 0, "new_bonds_angstrom": {"Hf49–O106": 2.1, "Hf49–O250": 2.4, "O137–O229": 1.48, "Si176–O262": 1.71, "O229–O262": 1.41}, "broken_bonds_angstrom": {"Hf49–O205": 3.23, "Si176–O229": 2.4}}, {"eV_higher": 0.48, "net_spin_moment_mu_B": 0, "new_bonds_angstrom": {"Hf49–O106": 2.16, "Hf49–O262": 2.18, "O137–O262": 1.48, "Si176–O262": 1.71, "O229–O256": 1.49}, "broken_bonds_angstrom": {"Hf49–O229": 4.41, "Si176–O256": 2.31}}, {"eV_higher": 0.75, "net_spin_moment_mu_B": 0, "new_bonds_angstrom": {"Hf49–O106": 2.32, "O225–O262": 1.54, "O229–O262": 1.4}}]}}, {"charge": "+1", "formation_energy_eV": {"HSE06": -0.22, "HISS": -0.81, "r²SCAN": 0.52}, "in_HSE06": {"net_spin_moment_mu_B": 1, "atoms": [{"atom": "O262", "bonds_angstrom": {"O229": 1.334, "Si176": 1.725, "Hf49": 2.717}, "bond_angles_degrees": [96.8, 113.8, 127.3], "iao_charge": -0.34}, {"atom": "O229", "bonds_angstrom": {"O262": 1.334}, "iao_charge": -0.12, "iao_charge_in_the_clean_stack": -0.85}, {"atom": "Hf49", "bonds_angstrom": {"O137": 1.962, "O126": 2.05, "O115": 2.068, "O132": 2.113, "O106": 2.399, "O205": 2.437, "O262": 2.717, "O250": 2.773}, "iao_charge": 1.62, "iao_charge_in_the_clean_stack": 1.63}, {"atom": "Si176", "bonds_angstrom": {"O244": 1.589, "O138": 1.598, "O256": 1.612, "O262": 1.725}, "bond_angles_degrees": [101.3, 105.4, 106.5, 110.0, 114.3, 119.6], "iao_charge": 1.85, "iao_charge_in_the_clean_stack": 1.82}], "new_bonds_angstrom": {"Hf49–O106": 2.4, "Hf49–O262": 2.72, "Si176–O262": 1.73, "O229–O262": 1.33}, "broken_bonds_angstrom": {"Hf49–O229": 3.48, "Si176–O229": 2.3}, "largest_move_of_a_host_atom_angstrom": {"within 5 Å": 1.78, "beyond": 0.28}, "hirshfeld_spins": {"O229": 0.71, "O262": 0.25}, "hyperfine_couplings_MHz": [{"atom": "O229", "isotope": "O-17", "isotropic": -48.9, "principal_values": [-305.0, 78.6, 79.7]}, {"atom": "O262", "isotope": "O-17", "isotropic": -28.8, "principal_values": [-126.0, 17.6, 22.1]}, {"atom": "Si176", "isotope": "Si-29", "isotropic": 6.7, "principal_values": [4.7, 7.1, 8.2]}, {"atom": "O193", "isotope": "O-17", "isotropic": -2.8, "principal_values": [-5.6, -1.4, -1.3]}], "localised_orbitals": [{"eV": 3.89, "spin": "down", "filling": 0.0, "share_on_the_near_atoms": 0.98, "largest_shares": {"O229": 0.68, "O262": 0.24}}], "included_correction_for_periodic_images_eV": 0.05, "near_atoms_angstrom": {"O233": [-0.01, 0.02, -0.04], "Si169": [-0.01, 1.39, 0.79], "Hf46": [-1.62, -1.04, -0.94], "Zr44": [1.9, 0.12, -1.12], "O242": [1.61, 1.79, 0.65], "O225": [-0.7, -2.42, 0.38], "O103": [0.38, -0.22, -2.52], "O254": [-0.53, 1.16, 2.24], "O214": [-0.73, 2.52, -0.09], "O121": [-2.43, 0.77, -1.46], "O126": [2.0, -1.88, -1.6], "O119": [1.35, 2.08, -1.99], "O250": [3.12, -0.61, 0.38], "O117": [-0.88, -2.41, -2.22], "O235": [0.05, -1.22, 3.43], "Si162": [-0.53, 0.28, 3.6], "O262": [2.54, -3.05, 2.03], "O137": [1.58, -4.2, -0.17], "Hf49": [3.21, -3.2, -0.6], "O244": [-0.06, -4.03, 2.24], "Si176": [1.4, -4.03, 2.87], "O132": [4.84, -2.41, 0.5], "O229": [3.57, -3.24, 2.86], "O256": [1.23, -3.37, 4.34], "O106": [4.73, -2.37, -2.27], "O115": [3.56, -4.61, -2.07], "O138": [2.06, -5.47, 2.73], "O205": [4.3, -5.05, 0.55]}}, "change of HSE06's formation energy in a cell of twice the area, eV": -0.03, "higher_forms_without_the_electronic_search": {"r²SCAN": [{"eV_higher": 0.04, "net_spin_moment_mu_B": 1, "new_bonds_angstrom": {"Hf49–O106": 2.33, "Hf49–O262": 2.29, "O229–O262": 1.35}, "broken_bonds_angstrom": {"Hf49–O229": 2.97}}, {"eV_higher": 0.12, "net_spin_moment_mu_B": 1, "new_bonds_angstrom": {"Hf48–O250": 2.67, "Hf49–O106": 2.37, "Hf49–O262": 2.35, "O229–O262": 1.31}, "broken_bonds_angstrom": {"Hf49–O229": 3.44}}]}}, {"charge": "0", "formation_energy_eV": {"HSE06": 1.18, "HISS": 1.17, "r²SCAN": 0.97}, "in_HSE06": {"net_spin_moment_mu_B": 0, "atoms": [{"atom": "O262", "bonds_angstrom": {"Si169": 1.605, "Hf46": 2.135, "Zr44": 2.191}, "bond_angles_degrees": [102.9, 120.8, 129.6], "iao_charge": -0.86}, {"atom": "Zr44", "bonds_angstrom": {"O250": 2.029, "O103": 2.079, "O97": 2.082, "O126": 2.093, "O262": 2.191, "O119": 2.257, "O242": 2.474}, "iao_charge": 1.64, "iao_charge_in_the_clean_stack": 1.64}, {"atom": "O233", "bonds_angstrom": {"O121": 1.462, "Zr41": 2.203, "Hf46": 2.216}, "bond_angles_degrees": [68.6, 74.2, 135.9], "iao_charge": -0.43, "iao_charge_in_the_clean_stack": -0.86}, {"atom": "Si169", "bonds_angstrom": {"O254": 1.569, "O262": 1.605, "O214": 1.61, "O242": 1.666}, "bond_angles_degrees": [99.4, 101.7, 109.6, 110.6, 116.4, 117.4], "iao_charge": 1.78, "iao_charge_in_the_clean_stack": 1.77}], "new_bonds_angstrom": {"Zr41–O233": 2.2, "Zr44–O262": 2.19, "Hf46–O262": 2.14, "O121–O233": 1.46, "Si169–O262": 1.61}, "broken_bonds_angstrom": {"Zr44–O233": 4.76, "Si169–O233": 3.1}, "largest_move_of_a_host_atom_angstrom": {"within 5 Å": 2.87, "beyond": 0.12}, "included_correction_for_periodic_images_eV": 0.0, "near_atoms_angstrom": {"O262": [0.0, 0.0, 0.0], "Si169": [-0.01, 1.39, 0.81], "Hf46": [-1.64, -1.15, -0.75], "Zr44": [1.9, 0.08, -1.08], "O242": [1.6, 1.78, 0.68], "O103": [0.45, -0.23, -2.54], "O254": [-0.56, 1.17, 2.26], "O225": [-0.64, -2.5, 0.44], "O214": [-0.7, 2.53, -0.09], "O121": [-2.14, 0.7, -1.76], "O233": [-2.76, 0.73, -0.44], "O126": [1.92, -1.98, -1.47], "O119": [1.35, 2.09, -1.95], "O250": [3.18, -0.53, 0.37], "O117": [-0.94, -2.39, -2.18], "O235": [0.07, -1.2, 3.4], "Si162": [-0.54, 0.27, 3.6], "Zr41": [-2.53, 2.84, -1.05], "O97": [3.28, 0.51, -2.59]}}, "change of HSE06's formation energy in a cell of twice the area, eV": -0.01, "higher_forms_without_the_electronic_search": {"HSE06": [{"eV_higher": 0.09, "net_spin_moment_mu_B": 0, "new_bonds_angstrom": {"Hf48–O250": 2.25, "Si175–O262": 1.71, "O250–O262": 1.44}, "broken_bonds_angstrom": {"Si175–O250": 2.42}}], "r²SCAN": [{"eV_higher": 0.13, "net_spin_moment_mu_B": 0, "new_bonds_angstrom": {"Hf48–O250": 2.26, "Si175–O262": 1.72, "O250–O262": 1.47}, "broken_bonds_angstrom": {"Si175–O250": 2.43}}, {"eV_higher": 0.23, "net_spin_moment_mu_B": 0, "new_bonds_angstrom": {"Zr44–O262": 2.1, "Hf48–O250": 2.25, "Hf49–O262": 2.54, "O97–O250": 1.46, "Si175–O262": 1.63}, "broken_bonds_angstrom": {"Si175–O250": 3.12}}, {"eV_higher": 0.44, "net_spin_moment_mu_B": 0, "new_bonds_angstrom": {"Hf49–O106": 2.48, "Si175–O262": 1.77, "O229–O262": 1.49}}, {"eV_higher": 0.48, "net_spin_moment_mu_B": 0, "new_bonds_angstrom": {"Hf48–O250": 2.42, "Hf49–O262": 2.33, "Si175–O262": 1.94, "O229–O262": 1.47}}, {"eV_higher": 0.97, "net_spin_moment_mu_B": 0, "new_bonds_angstrom": {"Hf49–O106": 2.49, "Hf49–O262": 2.1, "Si176–O262": 1.79, "O229–O262": 1.51}, "broken_bonds_angstrom": {"Hf49–O229": 3.21}}, {"eV_higher": 1.08, "net_spin_moment_mu_B": 0, "new_bonds_angstrom": {"Si162–O262": 1.65, "O235–O262": 1.48}, "broken_bonds_angstrom": {"Si162–O235": 2.39}}, {"eV_higher": 1.22, "net_spin_moment_mu_B": 0, "new_bonds_angstrom": {"Zr44–O262": 2.27, "Si169–O262": 1.7, "O233–O262": 1.51}, "broken_bonds_angstrom": {"Zr44–O233": 3.49}}, {"eV_higher": 1.43, "net_spin_moment_mu_B": 0, "new_bonds_angstrom": {"Zr44–O262": 2.11, "Hf48–O250": 2.58, "O233–O262": 1.49}}]}}, {"charge": "−1", "formation_energy_eV": {"HSE06": 3.75, "HISS": 4.31, "r²SCAN": 2.63}, "in_HSE06": {"net_spin_moment_mu_B": 1, "atoms": [{"atom": "O262", "bonds_angstrom": {"Si169": 1.631, "Zr44": 2.058, "Hf46": 2.141}, "bond_angles_degrees": [107.4, 112.4, 129.3], "iao_charge": -0.82}, {"atom": "O233", "bonds_angstrom": {"Si169": 1.78, "Hf46": 2.298}, "bond_angles_degrees": [96.2], "iao_charge": -0.51, "iao_charge_in_the_clean_stack": -0.86}, {"atom": "Zr44", "bonds_angstrom": {"O262": 2.058, "O250": 2.065, "O103": 2.097, "O97": 2.115, "O126": 2.134, "O119": 2.272, "O242": 2.34}, "iao_charge": 1.64, "iao_charge_in_the_clean_stack": 1.64}, {"atom": "Hf46", "bonds_angstrom": {"O243": 1.929, "O117": 2.065, "O121": 2.069, "O225": 2.116, "O262": 2.141, "O233": 2.298, "O98": 2.627}, "iao_charge": 1.56, "iao_charge_in_the_clean_stack": 1.56}, {"atom": "O103", "bonds_angstrom": {"Hf40": 2.018, "Zr35": 2.035, "Zr44": 2.097}, "bond_angles_degrees": [107.2, 116.7, 122.3], "iao_charge": -0.74, "iao_charge_in_the_clean_stack": -0.77}], "new_bonds_angstrom": {"Zr44–O262": 2.06, "Hf46–O262": 2.14, "Hf49–O250": 2.61, "Si169–O262": 1.63}, "broken_bonds_angstrom": {"Zr44–O233": 4.34, "Hf46–O103": 2.95}, "largest_move_of_a_host_atom_angstrom": {"within 5 Å": 2.19, "beyond": 0.16}, "hirshfeld_spins": {"O233": 0.78}, "hyperfine_couplings_MHz": [{"atom": "O233", "isotope": "O-17", "isotropic": -43.3, "principal_values": [-303.9, 86.0, 88.2]}, {"atom": "O121", "isotope": "O-17", "isotropic": -36.0, "principal_values": [-73.4, -17.6, -17.1]}, {"atom": "O254", "isotope": "O-17", "isotropic": -5.2, "principal_values": [-25.3, 4.8, 4.9]}, {"atom": "Si169", "isotope": "Si-29", "isotropic": 22.7, "principal_values": [21.6, 23.2, 23.4]}], "localised_orbitals": [{"eV": 3.32, "spin": "down", "filling": 0.0, "share_on_the_near_atoms": 0.94, "largest_shares": {"O233": 0.73}}], "included_correction_for_periodic_images_eV": 0.05, "near_atoms_angstrom": {"O262": [0.12, -0.11, -0.08], "Si169": [-0.3, 1.22, 0.76], "Hf46": [-1.68, -1.05, -0.75], "Zr44": [1.91, 0.13, -1.08], "O233": [-1.98, 0.62, 0.8], "O242": [1.52, 1.75, 0.57], "O214": [-0.71, 2.51, -0.16], "O103": [0.47, -0.19, -2.57], "O225": [-0.69, -2.5, 0.44], "O254": [-0.21, 1.17, 2.35], "O121": [-2.41, 0.72, -1.52], "O126": [1.92, -1.96, -1.51], "O119": [1.34, 2.11, -2.04], "O250": [3.17, -0.67, 0.35], "O117": [-0.93, -2.35, -2.17], "Si162": [-0.43, 0.26, 3.65], "O235": [0.09, -1.25, 3.47], "O243": [-3.25, -1.89, -0.01], "Zr35": [-0.1, 1.43, -3.66], "Hf40": [0.89, -1.97, -3.42], "O97": [3.31, 0.55, -2.61], "O98": [-3.42, -1.55, -2.65]}}, "change of HSE06's formation energy in a cell of twice the area, eV": 0.01, "higher_forms_without_the_electronic_search": {"r²SCAN": [{"eV_higher": 0.15, "net_spin_moment_mu_B": 1, "new_bonds_angstrom": {"Zr32–O128": 2.64, "Hf39–O250": 2.19, "Zr44–O262": 2.09, "Hf48–O250": 2.13, "Hf49–O262": 2.49, "Si175–O262": 1.63}, "broken_bonds_angstrom": {"Si175–O250": 3.45}}, {"eV_higher": 0.31, "net_spin_moment_mu_B": 1, "new_bonds_angstrom": {"Zr44–O262": 2.19, "Hf48–O250": 2.06, "Hf49–O262": 2.4, "Si175–O262": 1.64}, "broken_bonds_angstrom": {"Si175–O250": 2.89}}]}}, {"charge": "−2", "formation_energy_eV": {"HSE06": 5.3, "HISS": 6.49, "r²SCAN": 3.47}, "in_HSE06": {"net_spin_moment_mu_B": 0, "atoms": [{"atom": "O262", "bonds_angstrom": {"Si169": 1.631, "Zr44": 2.027, "Hf46": 2.203}, "bond_angles_degrees": [91.0, 128.5, 129.7], "iao_charge": -0.83}, {"atom": "Zr44", "bonds_angstrom": {"O262": 2.027, "O250": 2.046, "O103": 2.135, "O97": 2.155, "O242": 2.182, "O126": 2.211, "O119": 2.264}, "iao_charge": 1.64, "iao_charge_in_the_clean_stack": 1.64}, {"atom": "O233", "bonds_angstrom": {"Si169": 1.593, "Hf46": 2.057}, "bond_angles_degrees": [97.6], "iao_charge": -0.89, "iao_charge_in_the_clean_stack": -0.86}, {"atom": "Hf46", "bonds_angstrom": {"O243": 1.935, "O233": 2.057, "O121": 2.09, "O225": 2.11, "O117": 2.169, "O262": 2.203}, "iao_charge": 1.56, "iao_charge_in_the_clean_stack": 1.56}, {"atom": "O98", "bonds_angstrom": {"Zr31": 2.036, "Hf37": 2.093, "Zr42": 2.29}, "bond_angles_degrees": [105.7, 127.1, 127.2], "iao_charge": -0.8, "iao_charge_in_the_clean_stack": -0.81}, {"atom": "O103", "bonds_angstrom": {"Hf40": 2.005, "Zr35": 2.023, "Zr44": 2.135}, "bond_angles_degrees": [108.7, 115.0, 121.4], "iao_charge": -0.74, "iao_charge_in_the_clean_stack": -0.77}, {"atom": "Si169", "bonds_angstrom": {"O233": 1.593, "O254": 1.597, "O262": 1.631, "O214": 1.642}, "bond_angles_degrees": [97.9, 106.7, 111.4, 111.5, 113.1, 114.9], "iao_charge": 1.73, "iao_charge_in_the_clean_stack": 1.77}, {"atom": "O242", "bonds_angstrom": {"Si154": 1.636, "Zr44": 2.182, "Hf50": 2.265}, "bond_angles_degrees": [108.1, 123.5, 124.4], "iao_charge": -0.88, "iao_charge_in_the_clean_stack": -0.88}], "new_bonds_angstrom": {"Zr44–O262": 2.03, "Hf46–O262": 2.2, "Si169–O262": 1.63}, "broken_bonds_angstrom": {"Zr44–O233": 4.41, "Hf46–O98": 2.88, "Hf46–O103": 2.99, "Si169–O242": 2.76}, "largest_move_of_a_host_atom_angstrom": {"within 5 Å": 2.27, "beyond": 0.21}, "included_correction_for_periodic_images_eV": 0.2, "near_atoms_angstrom": {"O262": [0.14, -0.04, 0.0], "Si169": [-0.7, 1.06, 0.87], "Hf46": [-1.73, -1.02, -0.63], "Zr44": [1.87, 0.22, -1.02], "O233": [-2.09, 0.28, 0.93], "O214": [-0.8, 2.41, -0.05], "O103": [0.42, -0.2, -2.53], "O225": [-0.69, -2.52, 0.44], "O254": [-0.1, 1.29, 2.33], "O242": [1.88, 1.89, 0.38], "O121": [-2.45, 0.66, -1.64], "O126": [1.93, -1.95, -1.45], "O119": [1.25, 2.11, -2.09], "O250": [3.26, -0.45, 0.33], "O117": [-0.98, -2.36, -2.16], "O235": [0.13, -1.17, 3.45], "Si162": [-0.35, 0.36, 3.62], "Hf50": [0.89, 3.66, -0.64], "O243": [-3.28, -2.08, -0.14], "Zr35": [-0.12, 1.39, -3.65], "Si154": [2.91, 2.04, 1.64], "Hf40": [0.85, -1.97, -3.37], "O97": [3.23, 0.53, -2.66], "O98": [-3.56, -1.62, -2.77], "Hf37": [-3.69, 0.4, -3.28], "Zr31": [-2.43, -3.05, -3.67], "Zr42": [-4.99, -1.9, -1.0]}}, "change of HSE06's formation energy in a cell of twice the area, eV": -0.03, "higher_forms_without_the_electronic_search": {"r²SCAN": [{"eV_higher": 0.43, "net_spin_moment_mu_B": 0, "new_bonds_angstrom": {"Zr32–O128": 2.36, "Hf39–O250": 2.08, "Zr44–O262": 2.09, "Hf48–O250": 2.03, "Hf49–O262": 2.51, "Si175–O262": 1.63}, "broken_bonds_angstrom": {"Si175–O250": 3.5}}, {"eV_higher": 1.2, "net_spin_moment_mu_B": 0, "new_bonds_angstrom": {"Zr32–O128": 2.4, "Hf39–O250": 2.08, "Zr44–O262": 2.05, "Hf48–O250": 2.05, "Hf49–O106": 2.33, "Si175–O229": 1.66, "Si175–O262": 1.59}, "broken_bonds_angstrom": {"Hf39–O70": 2.92, "Si175–O197": 3.0, "Si175–O250": 3.95}}, {"eV_higher": 1.33, "net_spin_moment_mu_B": 0, "new_bonds_angstrom": {"Zr44–O262": 2.15, "Hf48–O250": 2.06, "Hf49–O262": 2.1, "Si175–O262": 1.76}}, {"eV_higher": 1.66, "net_spin_moment_mu_B": 0, "new_bonds_angstrom": {"Hf46–O262": 1.9, "Si162–O262": 1.8}, "broken_bonds_angstrom": {"Hf46–O98": 3.36, "Hf46–O103": 3.33}}]}}], "agreement_of_the_functionals": {"formation_energies_of_one_sign": "4 of 5"}, "run_times": ["r²SCAN relaxation in our DFT code, 42 runs (261 to 262 atoms): 116 to 2,755 s each on 16 vCPUs (AMD EPYC, AMD EPYC 9755, Intel Xeon, Intel Xeon 6975P-C).", "search of the defect's forms with the learned potential PET-MAD, 2 runs (262 atoms): 420 to 692 s each on 16 vCPUs (AMD EPYC).", "r²SCAN single point with a search for lower states in our DFT code, 6 runs (261 to 262 atoms): 239 to 943 s each on 16 vCPUs (AMD EPYC, AMD EPYC 9755, Intel Xeon).", "r²SCAN rough single points on the proposed forms in our DFT code, 8 runs (262 atoms): 160 to 418 s each on 16 vCPUs (AMD EPYC, Intel Xeon).", "relaxations with a learned potential, and not DFT, 10 runs (262 atoms): 7 to 21 s each on one shared H100.", "r²SCAN single point with a search for lower states in our DFT code (262 atoms): 16 s on one H100.", "HSE06 relaxation in our DFT code (261 atoms): 552 s on 16 vCPUs (AMD EPYC).", "HSE06 single point with a search for lower states in our DFT code (261 atoms): 51 s on one H200.", "HSE06 relaxation in our DFT code, 13 runs (262 to 523 atoms): 24 to 199 s each on one H100.", "HSE06 single point with a search for lower states in our DFT code, 8 runs (262 atoms): 54 to 109 s each on one H100.", "HISS single point with a search for lower states in our DFT code, 6 runs (261 to 262 atoms): 70 to 79 s each on one H100.", "TASK single point with a search for lower states in our DFT code, 5 runs (262 atoms): 17 to 23 s each on one H100.", "TASK single point with a search for lower states in our DFT code (261 atoms): 261 s on 16 vCPUs (AMD EPYC).", "r²SCAN relaxation in our DFT code (261 atoms): 35 s on one H100.", "HSE06 relaxation in our DFT code (522 atoms): 51 s on one H200."]}